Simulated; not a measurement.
{"formula": "Rb2TlZrOF5", "space_group": "I4mm", "property": "Bader charges", "method": {"name": "r²SCAN, with Bader's analysis of the density", "program": "our DFT code", "known_error": "In our tests on over 100 crystals, our DFT code's and VASP's mean charges of an element differed by 0.01 e in the median, and by about 0.3 e at most, in perchlorates, where our DFT code's match a calculation with all the electrons."}, "notes": ["A Bader charge is not an oxidation state: in a salt it's usually smaller, and in an alloy it also counts how the atoms share the space.", "Our own script averages the atoms' charges, and gives any maximum of the density on a bond between two like atoms of a non-metal or metalloid to those atoms.", "The values leave out spin–orbit coupling.", "The remaining notes are on the crystal's structure and ground state.", "The gap of a halide in r²SCAN is typically 25 to 35% too narrow, by our tests.", "With spin–orbit coupling a gap in r²SCAN is usually too narrow, so it needn't be nearer the real one than the gap without."], "structure": {"cell": {"a": 6.629, "c": 9.349}, "sites": [["Rb", "4b", 0, 0.5, 0], ["Tl", "2a", 0, 0, 0.223], ["Zr", "2a", 0, 0, 0.7501], ["O", "2a", 0, 0, 0.952], ["F", "2a", 0, 0, 0.5197], ["F", "8c", 0.2175, 0.2175, 0.721]], "relaxed_in": "r²SCAN", "starting_structure": "a calculated one from the Alexandria database"}, "values": {"mean_charges_e": {"Rb": 0.91, "Tl": 0.85, "Zr": 2.73, "O": -1.3, "F": -0.82}, "mean_basin_volumes_Å3": {"Rb": 29.4, "Tl": 28.0, "Zr": 10.1, "O": 20.6, "F": 17.5}}, "ground_state": {"method": "r²SCAN", "program": "our DFT code", "energy_above_hull_meV_per_atom": 74, "magnetic_order": "none"}, "run_times": {"this_property": ["Our DFT code, r²SCAN single point with Bader charges (10 atoms, 192 k-points): 9 s on 4 vCPUs (AMD EPYC)."]}}